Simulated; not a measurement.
{"formula": "Y2OS2", "space_group": "P2_1/c", "property": "point defect", "of": {"defect": "F on S's site", "site": ["S", "4e", 0.1801, 0.6335, 0.5758]}, "method": {"name": "r²SCAN supercell at one k-point, searched from several starting structures in PBEsol, relaxed in VASP, given its energies by single points in our DFT code, corrected for its size, and set against HSE06's band edges", "program": "VASP 6.6.1 for the supercells' structures, with our DFT code for their energies, our DFT code for the band edges and the permittivity, and pydefect 0.10.1 for the correction", "known_error": "Twenty donors' levels were 0.15 eV from measured ones on average, but the seven deeper than 0.1 eV were 0.4 off and the worst 1.4; formation energies were 0.5 eV off for Schottky and Frenkel pairs, nearly all in halides, and a like calculation of neutral oxygen vacancies was 0.8 eV off. All those tests but the oxygen vacancies' had VASP's energies for the supercells, and not our DFT code's. The cells weren't relaxed again in our DFT code, which would usually change the energies only slightly."}, "notes": ["Charges from +1 to −1 were calculated, in a supercell of 60 atoms whose images lie 9.7 Å apart. There, at one mean-value k-point, away from Γ, VASP relaxed twelve defect structures with PBEsol, and then, with r²SCAN, the best at each charge that the defect held. A relaxation stops, often at its first step in the second functional, once it is predicted to gain under 4 meV more in the first or 8 meV in the second, and that gain is counted. One that runs out of steps may have up to 50 meV left. The size correction (after Kumagai and Oba) uses a static permittivity of 15.8 to 17.3 by axis. Of two sites it is on the one that is lowest at a charge of +1, by 0.07 eV in PBEsol. Its other charges were started only there, and on another site its levels may differ.", "The remaining notes are on the crystal's structure and ground state.", "The gap in r²SCAN is typically 20 to 30% too narrow, by our tests."], "caution": "Some of these results are doubtful; see the notes after them.", "values": {"host_band_gap_eV": 3.58, "stable_charges": [1, 0], "transition_levels": [{"charges": "+1/0", "above_valence_band_eV": 3.48, "below_conduction_band_eV": 0.1, "kind": "shallow donor"}], "formation_energy_with_fermi_level_at_valence_band_top_eV": {"+1": -1.64, "0": 1.84}, "formation_energy_with_fermi_level_in_mid_gap_eV": 0.15, "growth_for_these_energies": {"favours_the_defect": "most", "chemical_potentials_from_elements_at_0_K_eV": {"F": -5.37, "S": -2.69}, "in_equilibrium_with": ["the phases into which the crystal would decompose, in its place", "solid Y₂S₃ (structure by analogy)", "solid Y₃S₄ (structure by analogy)", "solid YSF from the Materials Project"]}}, "structure": {"cell": {"a": 8.282, "b": 6.89, "c": 6.866, "beta": 99.48}, "sites": [["Y", "4e", 0.0757, 0.1444, 0.3217], ["Y", "4e", 0.3612, 0.5541, 0.2497], ["O", "4e", 0.1166, 0.0872, 0.6494], ["S", "4e", 0.1801, 0.6335, 0.5758], ["S", "4e", 0.4241, 0.2234, 0.4694]], "relaxed_in": "r²SCAN", "starting_structure": "a measured one from the Crystallography Open Database"}, "ground_state": {"method": "r²SCAN", "program": "our DFT code", "energy_above_hull_meV_per_atom": 11, "magnetic_order": "none"}, "notes_on_the_results": {"notes": ["Aligned by the mean electrostatic potential, HSE06's valence-band top lies 0.43 eV below r²SCAN's, and its conduction-band bottom 0.19 eV above r²SCAN's, whose gap is 2.97 eV with the supercell's settings. Unless it is said below, a deep level stays put while those edges move, so its depth changes by that edge's shift.", "The formation energies and levels are from single points in our DFT code with r²SCAN, at the same k-point, on the structures that VASP relaxed: the perfect cell's and the defect's at charges of +1, 0 and −1. The elements' energies are our DFT code's too, as the chemical potentials are. The structures, the spins, the orbitals that decide which states count and the band masses are VASP's. So are r²SCAN's own gap and band edges above.", "The level (+1/0) is shallow: no deeper state of its electron was found by a search that began in PBEsol, and a hydrogen-like model with a calculated band mass of 2 free-electron masses binds it by roughly 0.099 eV. No negative state was found to be stable in the gap (though the crossing (+1/−1) lies only 0.04 eV inside the conduction band).", "At a charge of +1, it has 3 Y at 2.37 to 2.46 Å and 3 O at 2.82 to 3.33 Å, where S had 5 Y at 2.78 to 3.17 Å and 4 O at 3.22 to 3.35 Å (of which 2 Y are now 3.78 to 3.89 Å away and 1 O is now 3.96 Å away), and lies 0.8 Å off the site.", "At a charge of −1 it or the atoms near it can rearrange, but the best such structure that was found misses being stable by 0.19 eV where it comes nearest: it has 3 Y at 2.36 to 2.74 Å and 3 O at 2.74 to 2.89 Å, where S had 5 Y at 2.78 to 3.17 Å and 4 O at 3.22 to 3.35 Å (of which 2 Y are now 3.00 to 3.97 Å away and 1 O is now 4.21 Å away), and lies 1.2 Å off the site.", "These energies put the crystal 11 meV per atom above its competing phases of other formulas, which is within the functional's error, so it is taken as level with them, which narrows the chemical potentials' range or fixes them.", "These numbers aren't settled, and are only for information. With the Fermi level at the valence-band top, the formation energy came out at 5.61 eV at a charge of −1.", "F₂ and O₂ are taken as no richer than at 1000 K and 1 bar, and all else is at 0 K. With the Fermi level less than 1.64 eV above the valence-band top its energy is below zero, so it would form until it had pushed the Fermi level back.", "Only the nearest neighbours are listed, so longer bonds may be left out. HSE06 often makes so wide a gap too narrow, by a few tenths of an eV or, in the widest, by over 2 eV, so levels may lie further from one edge or both than is given, and one just inside the true gap may be missed. The edges' error also passes into the formation energies of charged states, and of those with a shallow or localised carrier."]}, "run_times": {"this_property": ["Our DFT code, r²SCAN single point (20 atoms, 24 k-points): 11 s on 4 vCPUs (AMD EPYC).", "Our DFT code, HSE06 single point with band energies (20 atoms, 24 k-points, bands at 1 k-point): 1.8 min on 16 vCPUs (AMD EPYC).", "Our DFT code, r²SCAN single point with band energies (20 atoms, 54 k-points, bands at 4 k-points): 18 s on 4 vCPUs (AMD EPYC).", "Our DFT code, r²SCAN DFPT Γ-point phonons, permittivity and Born charges with their ground state (20 atoms, 24 k-points, further k-points of its own for the field's response): 55 s on 16 vCPUs (AMD EPYC).", "pydefect, finite-size charge corrections, 11 runs: 2 to 3 s each on 4 vCPUs (AMD EPYC), summing to 28 s.", "Our DFT code, r²SCAN single point, 4 runs (60 atoms, 1 k-point): from 20 s to 59 s (spin-polarised) on 4 vCPUs (Intel Xeon), summing to 2.2 min.", "Its runs, timed or not, include those on the perfect crystal, and any on an element, but not those behind its hull of competing phases."]}}